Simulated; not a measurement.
{"formula": "Rb3MgGe2Br9", "space_group": "P-3m1", "property": "band gap", "method": {"name": "HSE06, without phonons or spin–orbit coupling, but for the values that name the coupling", "program": "dft", "known_error": "In our tests on 31 oxides and halides of Zn, Cd, Ga, In, Ge, Sn or Sb, HSE06's gap was nearly always narrower than the measured one, by 0.55 eV on average."}, "notes": ["HSE06's band edges were sought on its k-mesh, at points where the ground state's bands lie at or near their edges, and where its own levels pointed to a narrower gap. So a place that symmetry doesn't fix is usually taken from those bands, and is only rough.", "Coordinates of k are in the reciprocal axes of the conventional cell."], "structure": {"cell": {"a": 7.659, "c": 9.378}, "sites": [["Rb", "1a", 0, 0, 0], ["Rb", "2d", "1/3", "2/3", 0.3398], ["Mg", "1b", 0, 0, 0.5], ["Ge", "2d", "1/3", "2/3", 0.8323], ["Br", "3e", 0.5, 0, 0], ["Br", "6i", 0.1629, 0.8371, 0.663]], "relaxed_in": "r²SCAN+rVV10", "starting_structure": "a calculated one from the Alexandria database"}, "values": {"band_gap_eV": 2.51, "gap_type": "indirect", "valence_top_at": "near k = (0.2, 0, 0)", "conduction_bottom_at": "Γ", "least_direct_gap_eV": 2.57, "least_direct_gap_at": "Γ", "band_gap_with_spin_orbit_eV": 2.48}, "ground_state": {"method": "r²SCAN+rVV10", "program": "dft", "energy_above_hull_meV_per_atom": 37, "band_gap_eV": 2.13, "magnetic_order": "none"}, "notes_on_the_results": {"notes": ["At their nearest, the two edges' k-points lie 0.19 Å⁻¹ apart.", "The gap with spin–orbit coupling is HSE06's, less the 0.03 eV that the coupling takes from the gap in r²SCAN on this structure."]}, "run_times": {"this_property": ["HSE06 single point with band energies (15 atoms, 18 k-points, bands at 4 k-points): 36 s on 16 vCPUs (Intel Xeon).", "r²SCAN single point, 2 runs (15 atoms): 11 s (18 k-points) and 21 s (100 k-points) on 4 vCPUs (Intel Xeon).", "r²SCAN single point with band energies, 2 runs (15 atoms, 18 k-points): 23 s (bands at 25 k-points) and 23 s (bands at 24 k-points) on 4 vCPUs (Intel Xeon).", "r²SCAN+SOC single point with band energies (15 atoms, 18 k-points, with a search for the band edges over many further k-points): 10 s on 16 vCPUs (Intel Xeon).", "Together these used 17 vCPU-minutes.", "Of these, the runs added for a study of the band edges with spin–orbit coupling (methods run: r²SCAN, r²SCAN+SOC) used 7.9 vCPU-minutes.", "A calculation may also rest on runs that weren't added for it."]}}